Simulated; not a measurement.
{"formula": "Sc3Ru3GeAs2", "space_group": "P-62m", "property": "electric field gradients and quadrupole couplings", "method": {"name": "r²SCAN", "program": "dft", "known_error": "In our tests on 74 crystals, 83 quadrupole couplings of various elements lay typically 10% from the measured ones, and within 25% four times in five, though small ones can be far off."}, "notes": ["The gradients are for atoms at rest. Vzz is the tensor's principal value of largest size. A coupling is the size of eQVzz/h, for the isotope's tabulated quadrupole moment Q (Stone, IAEA, INDC(NDS)-0833, 2021)."], "caution": "Some of these results are doubtful; see the notes after them.", "structure": {"cell": {"a": 6.745, "c": 3.688}, "sites": [["Sc", "3f", 0.4081, 0, 0], ["Ru", "3g", 0.754, 0, 0.5], ["Ge", "1a", 0, 0, 0], ["As", "2d", "1/3", "2/3", 0.5]], "relaxed_in": "r²SCAN", "starting_structure": "a calculated one from the Open Quantum Materials Database"}, "values": {"sites": {"Sc": {"Vzz_1e21_V_per_m2": -1.85, "asymmetry": 0.52, "isotope": "45Sc", "quadrupole_coupling_size_MHz": 9.85, "highest_NQR_line_MHz": 2.05}, "Ru": {"Vzz_1e21_V_per_m2": 2.71, "asymmetry": 0.23, "isotope": "101Ru", "quadrupole_coupling_size_MHz": 30.2, "highest_NQR_line_MHz": 8.96}, "Ge": {"Vzz_1e21_V_per_m2": -3.95, "asymmetry": 0.0, "isotope": "73Ge", "quadrupole_coupling_size_MHz": 18.7, "highest_NQR_line_MHz": 3.12}, "As": {"Vzz_1e21_V_per_m2": -7.87, "asymmetry": 0.0, "Vzz_axis": "along c", "isotope": "75As", "quadrupole_coupling_size_MHz": 59.2, "highest_NQR_line_MHz": 29.6}}}, "ground_state": {"method": "r²SCAN", "program": "dft", "energy_above_hull_meV_per_atom": 0, "magnetic_order": "none"}, "notes_on_the_results": {"notes": ["By Löwdin's projections, As's p orbital along the axis of Vzz holds 1.39 electrons, and the two across it 1.29 each on average. These counts move charge from anions to cations, so they compare only between sites with like neighbours, and to about 0.03 electron. In our tests an imbalance of under 0.2 electron followed the gradient poorly.", "At Sc, Ru and Ge, a coarser mesh of k-points may change the gradient by up to a quarter, or by 0.04 × 10²¹ V/m² where it is small."]}, "run_times": {"this_property": ["r²SCAN single point with electric field gradients (9 atoms, 3,168 k-points): 20 s on 16 vCPUs (AMD EPYC).", "r²SCAN single point with electric field gradients (9 atoms, 1,700 k-points): 43 s on 4 vCPUs (AMD EPYC).", "r²SCAN single point (9 atoms, 896 k-points): 39 s on 4 vCPUs (AMD EPYC).", "Together these used 11 vCPU-minutes."]}}